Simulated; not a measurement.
{"formula": "Ba2AgIn2", "space_group": "C2/m", "property": "electric field gradients and quadrupole couplings", "method": {"name": "r²SCAN", "program": "dft", "known_error": "In our tests on 74 crystals, 83 quadrupole couplings of various elements lay typically 10% from the measured ones, and within 25% four times in five, though small ones can be far off."}, "notes": ["The gradients are for atoms at rest. Vzz is the tensor's principal value of largest size. A coupling is the size of eQVzz/h, for the isotope's tabulated quadrupole moment Q (Stone, IAEA, INDC(NDS)-0833, 2021). A site's number counts its element's sites in the structure's order.", "Spin–orbit coupling is left out, which can move the gradients at and beside In. In our tests it moved some heavy elements' by next to nothing, and Bi's in Bi₂Se₃ by over half."], "caution": "Some of these results are doubtful; see the notes after them.", "values": {"sites": {"Ba1": {"Vzz_1e21_V_per_m2": 3.56, "asymmetry": 0.09, "isotope": "137Ba", "quadrupole_coupling_size_MHz": 20.3, "highest_NQR_line_MHz": 10.2}, "Ba2": {"Vzz_1e21_V_per_m2": 4.36, "asymmetry": 0.59, "isotope": "137Ba", "quadrupole_coupling_size_MHz": 24.9, "highest_NQR_line_MHz": 13.1}, "Ag": {"Vzz_1e21_V_per_m2": 6.78, "asymmetry": 0.47}, "In1": {"Vzz_1e21_V_per_m2": 6.78, "asymmetry": 0.08, "Vzz_axis": "towards a neighbouring Ag", "isotope": "115In", "quadrupole_coupling_size_MHz": 127, "highest_NQR_line_MHz": 21.1}, "In2": {"Vzz_1e21_V_per_m2": 7.21, "asymmetry": 0.71, "Vzz_axis": "at 77° to its shortest bond (to In)", "isotope": "115In", "quadrupole_coupling_size_MHz": 135, "highest_NQR_line_MHz": 21.5}}}, "structure": {"cell": {"a": 11.84, "b": 5.256, "c": 12.519, "beta": 117.63}, "sites": [["Ba", "4i", 0.0865, 0, 0.3835], ["Ba", "4i", 0.3175, 0, 0.8335], ["Ag", "4i", 0.3724, 0, 0.1462], ["In", "4i", 0.0887, 0, 0.9418], ["In", "4i", 0.3863, 0, 0.386]], "relaxed_in": "r²SCAN", "starting_structure": "a calculated one from the Alexandria database"}, "ground_state": {"method": "r²SCAN", "program": "dft", "energy_above_hull_meV_per_atom": 64, "magnetic_order": "none"}, "notes_on_the_results": {"notes": ["By Löwdin's projections, In1's p orbital along the axis of Vzz holds 0.71 electrons, and the two across it 0.77 each on average; In2's p orbital along the axis of Vzz holds 0.74 electrons, and the two across it 0.79 each on average. These counts move charge from anions to cations, so they compare only between sites with like neighbours, and to about 0.03 electron. In our tests an imbalance of under 0.2 electron followed the gradient poorly.", "At Ba1, Ba2 and Ag, a coarser mesh of k-points may change the gradient by up to a quarter, or by 0.04 × 10²¹ V/m² where it is small."]}, "run_times": {"this_property": ["r²SCAN single point with electric field gradients, 2 runs (10 atoms): 24 s (540 k-points) and 64 s (1,200 k-points) on 16 vCPUs.", "r²SCAN single point (10 atoms, 288 k-points): 21 s on 16 vCPUs (AMD EPYC).", "Together these used 29 vCPU-minutes."]}}